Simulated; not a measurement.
{"formula": "Cs2HoNp3O12", "space_group": "R-3m", "property": "relaxed structure and formation energy", "method": {"name": "r²SCAN", "program": "Our DFT code, and our DFT code for spin–orbit coupling", "known_error": "On compounds of Pa to Cm in our tests, with or without rVV10, it missed over 50 measured formation enthalpies by 0.07 to 0.08 eV per atom and 147 volumes by 2.2% on average."}, "notes": ["A learned potential took the relaxation's first steps, and DFT finished it. No distortion of lower symmetry was looked for, except any that an order of spins or orbitals brings, so the crystal may be unstable against one.", "The hull is built from a list of measured and predicted phases of these elements, in the same method. Most of those were relaxed by a learned potential and then loosely by DFT, which in a few left the potential's cell as it was.", "The states at the Fermi level are averaged over about 0.1 eV.", "A label such as O1 counts that element's sites, in the structure's order.", "Our list of phases has no other structure of this formula, so none was compared.", "Ho is calculated as trivalent, with its 4f electrons held in the core, so their moment and levels are left out. Its PAW file is pslibrary's, regenerated with an added f projector that was set by agreement with VASP.", "A partly filled 5f shell has several states in r²SCAN, and a calculation can end in one that is up to 0.1 eV per atom above the lowest, with another gap and another ranking of the magnetic orders.", "The moments on neptunium are the spins alone, without the orbital moment, which opposes the spin and is usually as large or larger. The real moments on neptunium, and their order, may be quite different, or they may vanish.", "Neptunium has no stable isotope, so this crystal is radioactive.", "r²SCAN can give a metal moments that are too large, or that the real one lacks, and can choose the wrong order."], "caution": "Some of these results are doubtful; see the notes after them.", "structure": {"cell": {"a": 7.934, "c": 18.595}, "sites": [["Cs", "6c", 0, 0, 0.3799], ["Ho", "3a", 0, 0, 0], ["Np", "9d", 0.5, 0, 0.5], ["O", "18h", 0.1275, 0.8725, 0.1851], ["O", "18h", 0.1354, 0.8646, 0.9339]], "relaxed_in": "r²SCAN", "before_relaxation": {"source": "a calculated one from the Alexandria database", "space_group": "R-3m", "cell": {"a": 7.991, "c": 18.867}, "sites": [["Cs", "6c", 0, 0, 0.3784], ["Ho", "3a", 0, 0, 0], ["Np", "9d", 0.5, 0, 0.5], ["O", "18h", 0.1271, 0.8729, 0.1846], ["O", "18h", 0.1354, 0.8646, 0.9338]]}}, "values": {"formation_energy_eV_per_atom": -2.967, "energy_above_hull_meV_per_atom": 8, "band_gap_eV": 0.0, "states_at_fermi_level_per_eV_per_atom": 0.75, "unenhanced_sommerfeld_coefficient_mJ_per_K2_per_mol_of_atoms": 1.77, "density_g_per_cm3": 6.55, "volume_Å3_per_atom": 18.77, "magnetic_order_without_4f_moments": "ferromagnetic", "kind_of_order_is_decided_in_this_method": false, "net_moment_without_4f_moments_μB_per_formula_unit": 2.0, "formation_energy_with_spin_orbit_eV_per_atom": -3.023, "band_gap_with_spin_orbit_eV": 0.0, "states_at_fermi_level_with_spin_orbit_per_eV_per_atom": 0.69, "dimensions_of_bonding": 3, "is_polar": false, "nearest_neighbours_Å": {"Np–O": 1.92, "Ho–O": 2.23, "Cs–O": 3.4}, "neighbours": {"Cs": "9 O (3 at 3.40, 3 at 3.43 and 3 at 3.83 Å) [9 more O at 4.01 to 4.02 Å]", "Ho": "6 O at 2.23 Å [HoO₆ octahedron]", "Np": "6 O (2 at 1.92 and 4 at 2.10 Å) [NpO₆ octahedron]", "O1": "2 Np at 2.10 Å (141° apart) and 2 Cs at 3.40 and 3.83 Å", "O2": "1 Np at 1.92 Å, 1 Ho at 2.23 Å and 1 Cs at 3.43 Å"}, "shortest_distances_of_other_pairs_Å": {"Ho–Np": 3.85, "Np–Np": 3.97}, "lowest_mixture_of_other_formulas": [{"formula": "CsNpO4", "space_group": "P2_1/c", "share_of_atoms": 0.333, "formation_energy_eV_per_atom": -2.639, "structure_is_by_analogy": true}, {"formula": "Cs2Np2O7", "space_group": "Pbam", "share_of_atoms": 0.306, "formation_energy_eV_per_atom": -2.848, "structure_is_by_analogy": true}, {"formula": "Ho2NpO6", "space_group": "P4_2/mnm", "share_of_atoms": 0.25, "formation_energy_eV_per_atom": -3.582, "structure_is_from": "Alexandria"}, {"formula": "NpO3", "space_group": "I4/mcm", "share_of_atoms": 0.111, "formation_energy_eV_per_atom": -2.971, "structure_is_by_analogy": true}], "energy_above_that_mixture_meV_per_atom": 8}, "notes_on_the_results": {"notes": ["The values with spin–orbit coupling rest on a further run, with no atom moved and the spins started along c. All the others leave it out. With Pa to Cm we haven't tested the coupling's effect on the formation energy against measurement, and it can differ much between functionals and between programs. The states vary steeply with energy near the Fermi level, so their average can be far from the density at that level itself.", "The earlier builds can't add it with PAW files that hold 4f electrons in the core. The runs started from the ground state's moments, but not from its filling of the f orbitals, and may have ended in another. The run with the coupling was started afresh, and also from the state without it. The starts ended within 0.1 meV per atom of each other, and the first is given.", "Through its 6 O, Ho shares corners with 6 Np. Through its 6 O, Np shares corners with 2 Ho and 4 Np (Np–O–Np 141°). That count leaves out Cs.", "The formation energy is relative to bcc Cs, hcp Ho (with weak ferromagnetic 5d moments in r²SCAN; another order or stacking of that metal may lie slightly lower), α-Np and O₂ molecules.", "Formation energies here have false steps from one lanthanide to the next. In our tests against measurement, and relative to La₂O₃, the sesquioxides in plain r²SCAN are bound too weakly by 0.4 eV for each Pr, 0.25 for Nd and 0.1 for Sm, and too strongly for Tb to Tm. The steps are smaller in alloys. The energy above the hull mostly cancels these steps. These calculations overstate the lanthanides' contraction.", "The magnetic order is undecided, since the lowest states are too close to rank with confidence.", "Any gap is under 0.05 eV. Its Fermi level lies about 0.1 eV above a gap of about 0.5 eV, with 2 electrons between them for every 18 atoms, and less than 0.1 eV below a gap of about 1.2 eV, with 1 hole between them for every 18 atoms. r²SCAN puts the filled 5f levels of neptunium too high and the empty ones too low, which can close a gap, and then makes its magnetic order unreliable. Such salts are usually insulators, so the real crystal may well have a gap."]}, "run_times": {"relaxation_and_ground_state": ["The learned potential PET-OMat, first guess at the structure, which DFT may not use (18 atoms): 9 s on 4 vCPUs (AMD EPYC).", "Our DFT code, r²SCAN single point, 2 runs (18 atoms): 35 s (3×3×3 k-mesh, spin-polarised) and 38 s (108 k-points, light settings) on 4 vCPUs (Intel Xeon).", "Our DFT code, r²SCAN single point, 17 runs (spin-polarised): from 15 s (18 atoms, 108 k-points, light settings) to 18 min (36 atoms, 54 k-points, light settings) on 16 vCPUs (Intel Xeon), summing to 46 min.", "Our DFT code, r²SCAN single point (36 atoms, 200 k-points, spin-polarised): 31 min on 32 vCPUs (Intel Xeon).", "Our DFT code, r²SCAN relaxation (18 atoms, 5×5×5 k-mesh, spin-polarised, 6 steps): 90 s on 16 vCPUs (Intel Xeon).", "Our DFT code, r²SCAN single point with band energies, 2 runs (18 atoms, 400 k-points, spin-polarised): 54 s (bands at 13 k-points) and 94 s (bands at 91 k-points) on 16 vCPUs (Intel Xeon).", "Our DFT code, r²SCAN single point (18 atoms, 4×4×4 k-mesh, with the density of states on a finer mesh, spin-polarised): 49 s on 16 vCPUs (Intel Xeon).", "Our DFT code, r²SCAN+SOC single point, 2 runs (18 atoms, 4×4×4 k-mesh, with the density of states on a finer mesh): 73 s (after an SCF without the coupling) and 2.7 min on 16 vCPUs (Intel Xeon).", "Together these used 31 vCPU-hours."]}}